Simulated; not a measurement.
{"material": "amorphous SiO₂/largely crystalline HfO₂ with an oxide layer of 75% Al and 25% Ga", "family": "dipole layers between amorphous silica and largely crystalline hafnia", "design": {"dopant": "Ga", "codopant": "Al", "share": 75}, "added_cations_1e14_per_cm2": {"Al": 5.44, "Ga": 1.81}, "method": "Learned potentials made this structure. NEP89 quenched the two films, and PET-MAD relaxed them, and then, with every mass set to 25 u, melted the middle of the stack at 5000 K, held it at 3200 K for 4.5 ps, cooled it to 1400 K in 9 ps and then to 100 K, and relaxed it. r²SCAN at 500 eV (PAW, Γ point, dipole correction) then relaxed it for up to 12 steps, towards 0.12 eV/Å. Atoms tagged 0 stayed where the potentials put them, and those tagged 2 moved as one body. The undoped stacks' and crystalline oxides' values were calculated beforehand in the DFT code, with the same PAW files. A threshold shift is the vacuum step of a blank, which is the same stack with a layer of HfO₂, less this stack's.", "check_against_measurements": "This method missed its check: for six elements, differences between mean shifts were 0.32 V off, where 0.25 was allowed and predicting no change gives 0.44. That supports a large change's direction, and not its size. The other quantities are unchecked. Measured with Al alone, in other stacks: +40 mV for each 10¹⁴/cm² (Suarez-Segovia et al., IEEE Electron Device Letters), and +0.12 V for 0.56 nm of its oxide (Zheng et al., IEEE Transactions on Electron Devices, 2022). No measured shift was compared for Ga.", "limits": "There is no silicon channel, gate metal or fixed charge, and the layer was put at the interface by hand. The potentials have no explicit long-range electrostatics. PET-MAD's energies favour large dipoles more than r²SCAN's do, so it probably exaggerates differences between layers. The slab's free faces can set its gap. The melt's height is fixed by an assumed volume for each oxide, which the added thickness mostly repeats.", "note": "This is one small glass. Its step scatters from glass to glass by 0.6 to 1.2 V, depending on the layer, so only the mean of many is a prediction. A state's shares are as the DFT code divides it among the atoms, and another division would give other shares.", "zero_of_the_shifts": "The blank only adds HfO₂ to HfO₂, which should shift nothing, yet its vacuum step lies 0.26 ± 0.05 V from that of the stack with no layer, for an unknown cause. So the zero of these shifts is unsure by about that much, and those from the blank were mostly more negative than the measured ones.", "threshold_shift_of_all_cells_V": {"mean": 0.193, "standard_error": 0.076, "cells": 128, "mean_from_the_stack_with_no_layer": 0.458}, "r2SCAN": {"vacuum_step_hafnia_less_silica_eV": -2.696, "slab_gap_eV": 2.901, "highest_filled_state_shares": {"O": 0.95, "Si": 0.03, "Hf": 0.0, "Al": 0.01, "Ga": 0.0}, "lowest_empty_state_shares": {"O": 0.44, "Si": 0.0, "Hf": 0.55, "Al": 0.0, "Ga": 0.0}, "threshold_shift_V": 1.021, "largest_force_left_eV_per_angstrom": 0.079, "dopants": {"Al": {"effective_coordination_number": 4.08, "oxygen_bond_angstrom": 1.779, "share_of_its_oxygens_on_Si": 0.4, "share_of_its_oxygens_on_Hf": 0.7}, "Ga": {"effective_coordination_number": 3.91, "oxygen_bond_angstrom": 1.855, "share_of_its_oxygens_on_Si": 0.38, "share_of_its_oxygens_on_Hf": 0.75}}, "Si_O_Si_bridges": 40, "oxygens_on_one_Si": 16, "O_O_bonds": 0}, "structure_from_the_learned_potentials": {"cell_angstrom": [10.5, 10.5, 29.0], "elements": "O O O Si O O O Si Si Si O O O O Si O O O O O O O O O O Si Si O O O Si Si O Si O O Si O O O Si Si Si O Si O O Si O O O O O O O O Si O Si O O Si Si O Si O Si Si O Si O O O Hf O O Hf O O Hf O O O Hf O O Hf Hf Hf O O Hf Hf O O O Hf Hf O O O O O O O Hf O Hf Hf Hf O O O O O O O Hf O O Hf O O Hf O Hf O O O Hf Hf O Hf O O O O O O O O Hf Hf O O Al O O Al Ga O O O O Al O O Al O Ga Al O O Al", "tags": "10011101101011011000001010011010111000100000101001110010001011000011011122122111111212222111221121222212211112121222111122112111111121211222212111111111111111111111", "positions_angstrom": [[8.48, 10.17, 12.637], [8.244, 7.063, 5.356], [1.873, 1.411, 7.175], [4.259, 1.934, 15.907], [10.067, 5.641, 11.411], [2.05, 6.129, 10.412], [1.326, 9.439, 7.444], [8.453, 5.465, 11.348], [9.91, 2.565, 9.809], [7.905, 9.722, 8.651], [6.843, 1.512, 11.887], [9.821, 8.393, 6.634], [1.739, 5.389, 15.316], [1.594, 4.163, 12.345], [4.308, 3.884, 6.564], [2.506, 1.425, 11.738], [5.82, 3.336, 10.306], [9.495, 9.501, 8.981], [7.973, 9.884, 5.44], [5.726, 4.216, 5.841], [7.394, 2.097, 5.708], [3.8, 10.243, 7.669], [9.073, 8.692, 16.955], [7.485, 3.846, 7.757], [7.797, 5.87, 9.85], [7.238, 3.66, 6.145], [0.405, 1.994, 6.924], [0.875, 2.758, 10.366], [7.98, 3.933, 11.726], [1.698, 5.361, 7.911], [4.387, 8.758, 12.894], [2.68, 9.256, 8.292], [3.353, 3.738, 10.666], [2.17, 10.342, 11.316], [9.087, 1.452, 10.634], [7.784, 0.582, 7.77], [1.443, 4.853, 6.38], [3.001, 4.612, 5.87], [5.832, 3.566, 13.092], [8.394, 4.509, 5.366], [8.338, 4.94, 8.615], [3.43, 1.327, 7.565], [1.965, 6.646, 8.85], [0.536, 7.417, 8.907], [7.96, 0.485, 11.307], [4.382, 4.26, 8.168], [9.278, 4.011, 9.549], [0.031, 8.687, 8.037], [7.431, 8.528, 7.613], [2.306, 9.916, 9.739], [3.323, 9.427, 11.947], [5.675, 9.752, 13.026], [0.649, 3.451, 6.288], [0.347, 5.81, 5.577], [7.304, 10.02, 10.132], [4.195, 2.248, 6.477], [9.213, 5.822, 5.892], [9.158, 5.789, 7.519], [6.585, 3.111, 11.74], [9.852, 1.128, 6.044], [5.009, 7.356, 12.434], [2.11, 2.963, 11.35], [8.248, 0.815, 6.217], [3.086, 7.684, 8.231], [8.273, 8.459, 6.197], [10.147, 2.132, 8.32], [1.166, 5.69, 11.76], [4.393, 3.329, 9.527], [3.798, 1.894, 9.037], [9.776, 1.344, 15.458], [0.732, 9.927, 11.851], [7.834, 6.371, 12.52], [9.216, 1.032, 21.368], [5.293, 9.869, 22.069], [9.194, 5.243, 18.323], [4.019, 2.726, 23.267], [5.492, 6.189, 21.756], [5.758, 8.977, 19.494], [9.604, 7.858, 20.953], [4.093, 4.385, 19.192], [8.181, 1.016, 15.148], [2.045, 5.29, 19.249], [10.271, 10.112, 19.307], [2.912, 7.752, 23.013], [3.241, 10.012, 19.264], [1.124, 4.402, 21.574], [5.386, 2.656, 21.726], [7.846, 0.989, 22.905], [0.455, 6.398, 21.556], [5.493, 5.847, 14.778], [6.05, 9.528, 16.409], [7.114, 8.992, 17.976], [2.672, 4.405, 22.876], [3.473, 9.706, 23.462], [9.08, 4.183, 21.115], [7.353, 6.61, 20.748], [0.054, 2.6, 21.833], [6.512, 2.342, 17.931], [6.092, 8.137, 22.558], [6.941, 5.977, 23.254], [3.878, 4.309, 21.231], [6.407, 4.375, 21.349], [6.134, 4.436, 18.266], [8.806, 9.51, 22.867], [1.218, 8.347, 22.104], [2.076, 6.17, 17.276], [7.745, 2.801, 19.503], [3.915, 9.447, 16.07], [7.788, 4.888, 19.608], [8.067, 7.611, 22.428], [4.104, 7.62, 17.221], [9.215, 2.659, 23.386], [7.353, 4.732, 15.832], [1.541, 2.735, 23.439], [1.643, 6.16, 23.317], [1.196, 0.743, 21.898], [4.79, 6.228, 19.665], [5.636, 5.938, 16.818], [0.123, 0.549, 14.379], [8.446, 2.684, 17.199], [10.304, 9.839, 21.305], [3.946, 7.779, 21.355], [6.97, 7.029, 17.67], [6.823, 10.174, 14.5], [6.23, 0.046, 23.644], [9.21, 4.488, 16.482], [2.693, 2.768, 19.004], [0.126, 2.612, 19.695], [1.182, 7.661, 16.2], [3.883, 8.158, 19.269], [9.247, 1.437, 18.742], [3.724, 8.563, 14.398], [7.978, 4.303, 22.752], [5.52, 2.995, 15.894], [6.509, 0.928, 21.34], [1.777, 7.846, 18.641], [4.664, 0.639, 15.015], [6.74, 2.742, 23.235], [9.371, 6.035, 22.764], [3.896, 0.93, 21.391], [4.097, 6.017, 23.276], [0.642, 9.227, 17.479], [2.772, 1.125, 23.037], [5.118, 2.506, 19.602], [10.147, 8.351, 14.199], [0.76, 6.834, 14.587], [4.558, 1.342, 17.445], [2.847, 2.597, 15.609], [6.137, 4.151, 14.658], [3.686, 1.234, 19.197], [1.381, 6.694, 12.972], [0.894, 4.196, 17.264], [3.801, 5.053, 17.263], [7.367, 8.178, 14.618], [8.948, 7.81, 15.37], [7.455, 0.503, 18.364], [10.306, 2.971, 15.32], [10.192, 9.823, 13.208], [10.198, 0.807, 16.998], [6.421, 6.918, 13.447], [1.239, 3.721, 18.934], [9.647, 6.166, 15.372], [2.201, 10.117, 16.694], [1.492, 3.661, 15.601]]}, "structure_after_r2SCAN": {"cell_angstrom": [10.5, 10.5, 29.0], "elements": "O O O Si O O O Si Si Si O O O O Si O O O O O O O O O O Si Si O O O Si Si O Si O O Si O O O Si Si Si O Si O O Si O O O O O O O O Si O Si O O Si Si O Si O Si Si O Si O O O Hf O O Hf O O Hf O O O Hf O O Hf Hf Hf O O Hf Hf O O O Hf Hf O O O O O O O Hf O Hf Hf Hf O O O O O O O Hf O O Hf O O Hf O Hf O O O Hf Hf O Hf O O O O O O O O Hf Hf O O Al O O Al Ga O O O O Al O O Al O Ga Al O O Al", "tags": "10011101101011011000001010011010111000100000101001110010001011000011011122122111111212222111221121222212211112121222111122112111111121211222212111111111111111111111", "positions_angstrom": [[8.445, 10.296, 12.578], [8.244, 7.063, 5.356], [1.873, 1.411, 7.175], [4.324, 2.231, 15.665], [10.082, 5.644, 11.41], [2.073, 6.121, 10.39], [1.326, 9.439, 7.444], [8.47, 5.501, 11.325], [9.907, 2.595, 9.795], [7.905, 9.722, 8.651], [6.814, 1.59, 11.941], [9.821, 8.393, 6.634], [1.787, 5.7, 15.129], [1.646, 4.255, 12.381], [4.308, 3.884, 6.564], [2.558, 1.503, 11.732], [5.824, 3.332, 10.264], [9.495, 9.501, 8.981], [7.973, 9.884, 5.44], [5.726, 4.216, 5.841], [7.394, 2.097, 5.708], [3.8, 10.243, 7.669], [9.128, 9.028, 16.752], [7.485, 3.846, 7.757], [7.795, 5.884, 9.839], [7.238, 3.66, 6.145], [0.405, 1.994, 6.924], [0.823, 2.783, 10.468], [7.974, 3.978, 11.721], [1.698, 5.361, 7.911], [4.386, 8.873, 12.774], [2.68, 9.256, 8.292], [3.338, 3.781, 10.63], [2.147, 10.458, 11.248], [8.997, 1.526, 10.577], [7.784, 0.582, 7.77], [1.443, 4.853, 6.38], [3.001, 4.612, 5.87], [5.765, 3.723, 13.0], [8.394, 4.509, 5.366], [8.338, 4.94, 8.615], [3.43, 1.327, 7.565], [1.965, 6.646, 8.85], [0.536, 7.417, 8.907], [7.888, 0.569, 11.241], [4.382, 4.26, 8.168], [9.303, 4.047, 9.543], [0.031, 8.687, 8.037], [7.431, 8.528, 7.613], [2.327, 9.981, 9.704], [3.188, 9.475, 11.959], [5.656, 9.887, 12.83], [0.649, 3.451, 6.288], [0.347, 5.81, 5.577], [7.261, 10.052, 10.116], [4.195, 2.248, 6.477], [9.213, 5.822, 5.892], [9.158, 5.789, 7.519], [6.56, 3.193, 11.71], [9.852, 1.128, 6.044], [5.025, 7.497, 12.265], [2.114, 3.034, 11.368], [8.248, 0.815, 6.217], [3.086, 7.684, 8.231], [8.273, 8.459, 6.197], [10.147, 2.132, 8.32], [1.18, 5.76, 11.731], [4.385, 3.332, 9.511], [3.798, 1.894, 9.037], [9.8, 1.654, 15.236], [0.649, 10.144, 11.668], [7.859, 6.43, 12.486], [9.283, 1.367, 21.134], [5.36, 10.203, 21.834], [9.264, 5.533, 18.096], [4.086, 3.061, 23.032], [5.559, 6.524, 21.522], [5.825, 9.306, 19.282], [9.677, 8.197, 20.717], [4.154, 4.708, 18.956], [8.206, 1.327, 14.943], [2.08, 5.59, 19.016], [10.337, 10.438, 19.083], [2.979, 8.086, 22.778], [3.31, 10.341, 19.055], [1.191, 4.737, 21.339], [5.453, 2.99, 21.492], [7.913, 1.324, 22.67], [0.522, 6.733, 21.322], [5.518, 6.122, 14.608], [6.135, 9.866, 16.191], [7.184, 9.329, 17.751], [2.739, 4.74, 22.641], [3.54, 10.041, 23.227], [9.142, 4.523, 20.886], [7.426, 6.946, 20.52], [0.121, 2.935, 21.598], [6.578, 2.649, 17.693], [6.158, 8.472, 22.323], [7.008, 6.311, 23.019], [3.945, 4.644, 20.996], [6.473, 4.709, 21.115], [6.188, 4.762, 18.05], [8.873, 9.845, 22.632], [1.285, 8.681, 21.869], [2.116, 6.459, 17.062], [7.812, 3.144, 19.258], [4.007, 9.763, 15.891], [7.845, 5.222, 19.362], [8.134, 7.945, 22.193], [4.21, 7.962, 17.036], [9.282, 2.994, 23.151], [7.416, 5.026, 15.617], [1.608, 3.07, 23.204], [1.709, 6.495, 23.083], [1.263, 1.078, 21.663], [4.855, 6.55, 19.44], [5.701, 6.281, 16.619], [0.141, 0.838, 14.164], [8.512, 2.983, 16.974], [10.37, 10.174, 21.07], [4.013, 8.114, 21.12], [7.064, 7.355, 17.45], [6.851, 10.48, 14.22], [6.297, 0.381, 23.409], [9.273, 4.767, 16.253], [2.76, 3.085, 18.773], [0.196, 2.93, 19.476], [1.237, 7.98, 16.008], [3.942, 8.484, 19.048], [9.308, 1.758, 18.515], [3.827, 8.716, 14.32], [8.045, 4.637, 22.517], [5.582, 3.293, 15.728], [6.576, 1.262, 21.105], [1.845, 8.159, 18.444], [4.737, 0.944, 14.763], [6.807, 3.076, 23.0], [9.438, 6.37, 22.529], [3.963, 1.264, 21.156], [4.164, 6.352, 23.041], [0.722, 9.545, 17.26], [2.838, 1.46, 22.802], [5.181, 2.824, 19.355], [10.184, 8.62, 14.047], [0.787, 7.132, 14.423], [4.607, 1.607, 17.197], [2.92, 2.913, 15.367], [6.175, 4.449, 14.483], [3.749, 1.554, 18.938], [1.382, 6.889, 12.824], [0.954, 4.459, 17.021], [3.857, 5.398, 17.049], [7.39, 8.442, 14.441], [8.964, 8.099, 15.205], [7.52, 0.831, 18.172], [10.352, 3.268, 15.071], [10.19, 10.068, 13.066], [10.256, 1.131, 16.77], [6.471, 7.184, 13.286], [1.298, 4.014, 18.686], [9.695, 6.472, 15.22], [2.28, 10.434, 16.489], [1.548, 3.96, 15.33]]}, "run_times": ["melt and quench of 2 cells with the learned potential PET-MAD, 64 runs (164 atoms): 2,020 to 6,448 s each on 4 vCPUs (AMD EPYC, Intel Xeon).", "r²SCAN relaxation, 128 runs (164 atoms): 102 to 666 s each on 16 vCPUs (AMD EPYC, Intel Xeon).", "HSE06 single point, 4 runs (164 atoms): 408 to 1,128 s each on 16 vCPUs (AMD EPYC, Intel Xeon)."]}